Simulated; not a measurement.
{"formula": "CaHfNi4Si4", "space_group": "P4/mmm", "property": "optical response and colour of a metal", "method": {"name": "r²SCAN", "program": "dft", "known_error": "In our tests on 21 metals, its reflectance near 633 nm missed the measured one by 4 percentage points in the median, but by 19 to 28 in copper, TiN and AuAl₂, and in an earlier test by 38 in VN."}, "notes": ["The spectrum is that of independent particles, without local fields or spin–orbit coupling. The free electrons' damping isn't calculated, but taken as 0.1 eV. The transitions between bands are smeared by 0.1 eV, and their lifetimes, which would smooth peaks and dips, are left out.", "A reflectance is a flat surface's at normal incidence, and the colour is that of its mirror reflection in daylight. They and ε are means over polarisations. The film is free-standing and has that mean ε, and the sunlight is AM1.5G. The sphere is far smaller than the wavelength, and a value for a range is a mean over photon energy.", "The lowest plasmon is taken as the first energy at which ε₁ rises through zero with an ε₂ under 2, or under 5 if that zero is sharp. The strongest peak of energy loss can lie far higher. Over 8 eV ε₁ often grazes zero, so the plasmon can be many eV wide, and another zero could have counted. Its energy hasn't been tested against measurement."], "structure": {"cell": {"a": 3.849, "c": 9.58}, "sites": [["Ca", "1a", 0, 0, 0], ["Hf", "1d", 0.5, 0.5, 0.5], ["Ni", "4i", 0, 0.5, 0.2584], ["Si", "2g", 0, 0, 0.3794], ["Si", "2h", 0.5, 0.5, 0.1322]], "relaxed_in": "r²SCAN", "starting_structure": "a calculated one, made by putting other elements into a structure from the Materials Project or the Crystallography Open Database and relaxing it with the learned potential PET-OMat"}, "values": {"unscreened_plasma_energy_of_free_electrons_eV": 4.67, "least_unscreened_plasma_energy_over_polarisations_eV": 4.55, "polarisation_of_plasmon_and_onset": "none, as they are those of the mean ε", "lowest_plasmon_eV": 17.82, "interband_onset_eV": null, "reflectance_percent": {"450 nm": 39, "550 nm": 42, "633 nm": 51, "650 nm": 54}, "permittivity_at_633_nm": {"ε1": -2.4, "ε2": 10}, "interband_ε2": {"0.5 eV": 74, "0.75 eV": 43, "1 eV": 28, "1.25 eV": 22, "1.5 eV": 15, "2 eV": 9.9, "3 eV": 9.3, "5 eV": 8.2}, "plasmonic_quality_−ε1/ε2_at_633_nm": 0.23, "colour_CIELAB": {"L*": 72, "a*": 3, "b*": 4, "C*": 5}, "sunlight_absorbed_by_an_opaque_piece_percent": 42, "daylight_through_a_10_nm_film_percent": 38, "width_of_hyperbolic_range_eV": 0.0, "absorption_of_a_small_sphere_in_water_um2_per_um3": {"400 to 700 nm": 22, "700 to 1350 nm": 6.5}, "mean_interband_ε2_from_800_to_2500_nm": 33}, "ground_state": {"method": "r²SCAN", "program": "dft", "energy_above_hull_meV_per_atom": 15, "magnetic_order": "none"}, "notes_on_the_results": {"notes": ["The free electrons' plasma energy is 4.67 eV (4.5 across c and 4.9 along c). The mean ε₁ first rises through zero at 2.12 eV, but with an ε₂ of 11 that is too damped to count as a plasmon. The lowest zero that is sharp, or has little loss, is the plasmon at 17.82 eV.", "The mean ε₂ of the transitions between bands is already over 1 at 0.3 eV, the lowest energy that is looked at, so no onset is given. A clear window, in which it stays under 1 just above the plasmon, is looked for only where the plasmon lies under 5 eV.", "At 633 nm, by axis, ε is −1.0 + 12i across c and −5.1 + 5.7i along c. Depending on the polarisation, it reflects 48% across c and 59% along c, a contrast of 11 points.", "Between 0.5 and 5 eV, a small sphere of it in water absorbs with its most prominent peak at 2.04 eV, where its cross-section for each volume is 24 μm² per μm³ and ε is −3.1 + 5.3i for the polarisation that absorbs most. By 5 eV that cross-section has risen further, to 46. The sphere's plasmon needs ε₁ near −3.5 and a small ε₂.", "From 5.65 eV to 6.64 eV, ε₁ is negative for one polarisation and positive for another, and that is the widest of several such stretches. But to count as hyperbolic it has to be larger in size than ε₂ in both, and no such range is 0.05 eV wide. Within that stretch it comes nearest at 6.21 eV, where ε is 1.1 + 7.5i across c and −1.2 + 8.0i along c."]}, "run_times": {"this_property": ["r²SCAN single point with independent-particle optics (10 atoms, 384 k-points, 192-point k-mesh for the optics, 140 bands, k·p interpolation between the k-points): 73 s on 4 vCPUs (AMD EPYC)."]}}